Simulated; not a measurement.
{"reaction": "GeH3(tBu) → GeH4 + Me2C=CH2", "what": "β-Hydride elimination from tBu in (tert-butyl)germane, in the gas", "ligands": {"tBu": "tert-butyl"}, "about": "Each species is calculated as one uncharged molecule in vacuum, in its lowest form found, whatever its form in a real solid, liquid or vapour. Molecules are chosen to fill series, and some have never been made.", "series": ["β-Hydride elimination from tBu in MH3(tBu), in the gas", "β-Hydride elimination from X in GeH3X, in the gas", "β-Hydride elimination from tBu in Ge(tBu)Z3, in the gas"], "method": {"program": "The DFT code, in Gaussian basis sets, with all electrons and scalar relativity (X2C).", "structures": "Shapes, conformers and spins were searched with the learned potential OrbMol-v2. The lowest few of each spin were then relaxed in PBE0-D3(BJ), which also gave the harmonic vibrations. That used x2c-TZVPPall on C and H, and the energies' basis on other atoms.", "energies": "Single points on those structures, each with a search for lower electronic states, in x2c-TZVPPall (quadruple zeta from K on) with added diffuse functions, and with no counterpoise correction. Open shells are unrestricted, and so is a singlet where that lowers it. Each species has the spin that is lowest in ωB97M-V, which is the main method. ωB97M(2) is a double hybrid.", "CCSD(T)": "On restricted Hartree–Fock orbitals, in x2c-TZVPPall, plus MP2's change on going to x2c-QZVPPall with added diffuse functions. Hf to Hg instead have cc-pwCVTZ-PP and cc-pwCVQZ-PP, with core potentials. The valence is correlated, with any shells just under it, and the rest is frozen. It isn't extrapolated to a complete basis.", "thermal_terms": "An ideal gas at 1 bar, of rigid rotors with PBE0-D3(BJ)'s unscaled harmonic vibrations. The entropy of modes under about 100 cm⁻¹ is damped by Grimme's formula. Only one conformer counts, so entropies and free energies of floppy molecules are rough. All the methods share these terms, and the spin–orbit shift.", "charges_and_bond_orders": "Intrinsic charges and spin populations come from the DFT code's own form of intrinsic atomic orbitals, and bond orders are Wiberg–Mayer indices in similar orbitals.", "spin_orbit_coupling": "Only degenerate radicals' first-order lowering is counted, from their PBE0 orbitals, or for a free atom from the DFT code's built-in PBE atom."}, "check_against_measurements": "This kind of step is unchecked, as the check had no such case. On 16 measured enthalpies of reductive elimination (of H2, CH4, SiH4 or a halogen, mostly from groups 13 and 14), ωB97M-V is off by a mean of 11 kJ/mol (3.7%), and passes the marks that were set beforehand.", "check_of_the_search": "Of 139 random reactions that were searched again, with 2.5 times the effort and other random starts, 0 of 263 species and 2 of 32 saddles came out over 4 kJ/mol lower. The largest fall in a barrier was 41 kJ/mol (13%). The reaction enthalpies moved by a mean of 0.1 kJ/mol (0.04%). That leaves out 1 whose repeat hadn't ended.", "products_less_reactants": {"enthalpy_at_298_K_kJ_per_mol": {"ωB97M-V": 89.3, "PBE0-D3(BJ)": 96.9, "r²SCAN-D4": 88.2, "ωB97M(2)": 92.4, "CCSD(T)": 91.1}, "agreement": "The 5 values agree on its sign. They span 9 kJ/mol, or 10% of ωB97M-V's.", "its_parts_kJ_per_mol": {"ωB97M-V electronic energy": 103.8, "spin–orbit shift": 0.0, "PBE0-D3(BJ) zero-point energy": -17.4, "heating to 298 K": 3.0}, "PBE0-D3(BJ)_entropy_at_298_K_J_per_mol_K": 153, "ωB97M-V_Gibbs_energy_at_1_bar_kJ_per_mol": {"298 K": 44, "500 K": 13, "700 K": -17}, "D3(BJ)_dispersion's_part_of_PBE0's_value_kJ_per_mol": 12.9}, "barrier": {"path": "One step, in the reactant's spin, in which a hydrogen moves from the ligand's β carbon to the centre, through a four-membered ring. No other mechanism was searched, and one may be faster.", "search": "It's the lowest found in 32 tries with the learned potential OrbMol-v2, refined in PBE0-D3(BJ). It was followed downhill to both sides in PBE0-D3(BJ) too.", "check_against_measurements": "This reaction counts as unchecked, as the check had too few cases like it. A check on 9 measured activation energies (of β-hydride elimination from alkyls of B, Al and Ga, and of the decay of SiH4, Si2H6 and GeH4) missed its marks, as only 5 gave a saddle in PBE0. With ωB97M-V added for such saddles, 9 of the same cases give one, and ωB97M-V is off by a mean of 10 kJ/mol (6.3%), and most on Si2H6, whose saddle lies under its products. Its changes between like molecules are 83% off, and too few are clear for a verdict.", "from_the_separate_reactants_to_the_saddle_without_tunnelling": {"its_parts_kJ_per_mol": {"ωB97M-V electronic energy": 416.2, "spin–orbit shift": 0.0, "PBE0-D3(BJ) zero-point energy": -18.0, "heating to 298 K": -0.9}, "PBE0-D3(BJ)_entropy_at_298_K_J_per_mol_K": 3, "ωB97M-V_Gibbs_energy_at_1_bar_kJ_per_mol": {"298 K": 396, "500 K": 396, "700 K": 395}, "D3(BJ)_dispersion's_part_of_PBE0's_value_kJ_per_mol": -0.2}, "saddle_in_PBE0-D3(BJ)": {"imaginary_wavenumber_cm⁻¹": 1106, "breaking": [{"bond": "C–H", "length_Å": 1.704, "order": 0.23}, {"bond": "Ge–C", "length_Å": 2.306, "order": 0.31}], "forming": [{"bond": "Ge–H", "length_Å": 1.763, "order": 0.36}], "moving_hydrogen's_intrinsic_charge_e": -0.19, "centre's_intrinsic_charge_e": 0.59, "atoms_Å": "Ge 0.000 0.000 0.000; H -1.096 -0.848 -0.823; H 0.246 1.195 -0.935; H 1.074 -1.062 0.287; C -0.704 0.852 2.052; C -1.767 0.150 1.475; C -2.825 0.838 0.673; C -2.048 -1.278 1.819; H 0.793 0.965 1.244; H -0.149 0.405 2.868; H -0.711 1.936 2.039; H -2.600 1.892 0.501; H -3.792 0.774 1.184; H -2.953 0.351 -0.304; H -3.007 -1.363 2.341; H -2.130 -1.891 0.910; H -1.275 -1.715 2.454"}}, "rates": {"method": "Transition-state theory for this one path, with no tunnelling or recrossing. It's capped where the step or its reverse would outrun the collisions of hard spheres 5 Å across. It's the forward rate alone, in the high-pressure limit, so a small molecule at a reactor's pressure can be far slower, and a surface far faster. The rates aren't checked against measurements, and an error of 10 kJ/mol changes one 8-fold at 300 °C. The methods share their entropies, whose error can be tenfold too, and isn't in the spread.", "200 °C": {"log10_of_the_rate_per_s": {"ωB97M-V": -30.7, "PBE0-D3(BJ)": -28.9, "r²SCAN-D4": -28.3, "ωB97M(2)": -31.6, "CCSD(T)": -31.3}, "spread_across_methods_in_powers_of_ten": 3.4, "in_ωB97M-V": {"set_by": "the saddle", "ΔH_kJ_per_mol": 397, "log10_of_the_prefactor_of_exp(−ΔH/RT)_per_s": 13.1}}, "300 °C": {"log10_of_the_rate_per_s": {"ωB97M-V": -23.0, "PBE0-D3(BJ)": -21.5, "r²SCAN-D4": -21.0, "ωB97M(2)": -23.7, "CCSD(T)": -23.4}, "spread_across_methods_in_powers_of_ten": 2.8, "in_ωB97M-V": {"set_by": "the saddle", "ΔH_kJ_per_mol": 397, "log10_of_the_prefactor_of_exp(−ΔH/RT)_per_s": 13.2}}, "400 °C": {"log10_of_the_rate_per_s": {"ωB97M-V": -17.5, "PBE0-D3(BJ)": -16.2, "r²SCAN-D4": -15.8, "ωB97M(2)": -18.2, "CCSD(T)": -17.9}, "spread_across_methods_in_powers_of_ten": 2.4, "in_ωB97M-V": {"set_by": "the saddle", "ΔH_kJ_per_mol": 397, "log10_of_the_prefactor_of_exp(−ΔH/RT)_per_s": 13.3}}}, "species": [{"species": "GeH3(tBu)", "name": "(tert-butyl)germane", "formula": "C4H12Ge", "spin": "singlet", "starts_relaxed": {"by the learned potential": 16, "by DFT, until clearly higher": 1}, "in_PBE0-D3(BJ)": {"bonds_to_the_centre": [{"ligand": "H", "count": 3, "distances_Å": {"Ge–H": 1.533}, "bond_order": 0.96, "relaxed_force_constant_N_per_m": 262, "ligand's_intrinsic_charge_e": -0.09}, {"ligand": "tBu", "count": 1, "distances_Å": {"Ge–C": 1.972}, "bond_order": 0.89, "relaxed_force_constant_N_per_m": 235, "ligand's_intrinsic_charge_e": -0.17}], "angles_degrees": {"C–Ge–H": [110], "H–Ge–H": [109]}, "centre's_charge_e": {"intrinsic": 0.45, "Bader": 1.4}, "dipole_moment_D": 0.84, "highest_filled_level_eV": -7.67, "orbital_gap_eV": 7.39, "zero_point_energy_kJ_per_mol": 378.5, "entropy_at_298_K_J_per_mol_K": 354, "strongest_harmonic_infrared_bands_[cm⁻¹,km/mol]": [[821, 163], [2121, 96], [2130, 283], [3021, 112], [3090, 74]], "atoms_Å": "Ge 0.000 0.000 0.000; H -0.697 -0.801 -1.106; H 0.417 1.361 -0.568; H 1.260 -0.755 0.437; C -0.495 1.046 2.610; C -1.215 0.244 1.534; C -2.456 0.993 1.063; C -1.605 -1.126 2.075; H 0.403 0.535 2.964; H -1.154 1.193 3.474; H -0.200 2.035 2.250; H -2.207 1.980 0.665; H -3.147 1.140 1.901; H -2.993 0.443 0.287; H -2.282 -1.014 2.929; H -2.121 -1.728 1.323; H -0.734 -1.690 2.417"}}, {"species": "GeH4", "name": "germane", "formula": "H4Ge", "spin": "singlet", "starts_relaxed": {"by the learned potential": 16, "by DFT, until clearly higher": 3}, "in_PBE0-D3(BJ)": {"bonds_to_the_centre": [{"ligand": "H", "count": 4, "distances_Å": {"Ge–H": 1.525}, "bond_order": 0.98, "relaxed_force_constant_N_per_m": 272, "ligand's_intrinsic_charge_e": -0.08}], "angles_degrees": {"H–Ge–H": [109, 110]}, "centre's_charge_e": {"intrinsic": 0.33, "Bader": 1.37}, "dipole_moment_D": 0.0, "highest_filled_level_eV": -9.63, "orbital_gap_eV": 9.37, "zero_point_energy_kJ_per_mol": 77.8, "entropy_at_298_K_J_per_mol_K": 217, "strongest_harmonic_infrared_bands_[cm⁻¹,km/mol]": [[822, 287], [2170, 375]], "atoms_Å": "Ge 0.000 0.000 0.000; H 1.116 -0.824 -0.632; H 0.448 1.453 0.119; H -0.317 -0.553 1.386; H -1.247 -0.076 -0.874"}}, {"species": "Me2C=CH2", "name": "isobutene", "formula": "C4H8", "smiles": "C=C(C)C", "spin": "singlet"}], "run_times": ["search over shapes, conformers and spins, with the learned potential OrbMol-v2, 3 runs (5 to 17 atoms): 17 to 55 s each on 4 vCPUs (AMD EPYC, Intel Xeon).", "PBE0-D3(BJ) relaxations and vibrations, in the DFT code (17 atoms): 93 s on 8 vCPUs (AMD EPYC).", "single points in four functionals, with PBE0's charges and bond orders, in the DFT code, 2 runs (17 atoms): 79 to 84 s each on 8 vCPUs (AMD EPYC).", "PBE0-D3(BJ) relaxations and vibrations, in the DFT code, 2 runs (5 to 12 atoms): 16 to 30 s each on 4 vCPUs (AMD EPYC).", "single points in four functionals, with PBE0's charges and bond orders, in the DFT code, 2 runs (5 to 12 atoms): 11 to 53 s each on 4 vCPUs (AMD EPYC).", "CCSD(T) in a triple-zeta basis, and MP2 in a quadruple-zeta one, in the DFT code, 2 runs (17 atoms): 98 to 100 s each on 16 vCPUs (AMD EPYC).", "CCSD(T) in a triple-zeta basis, and MP2 in a quadruple-zeta one, in the DFT code (5 atoms): 5 s on 4 vCPUs (AMD EPYC).", "CCSD(T) in a triple-zeta basis, and MP2 in a quadruple-zeta one, in the DFT code (12 atoms): 16 s on 8 vCPUs (AMD EPYC).", "search for the saddle point, with the learned potential OrbMol-v2 (17 atoms): 371 s on 4 vCPUs (AMD EPYC).", "PBE0-D3(BJ) saddle search and vibrations, in the DFT code (17 atoms): 265 s on 8 vCPUs (AMD EPYC)."]}